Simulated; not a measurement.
{"formula": "Ti4Sn2N", "space_group": "I4/mmm", "property": "optical response and colour of a metal", "method": {"name": "r²SCAN", "program": "dft", "known_error": "In our tests on 21 metals, its reflectance near 633 nm missed the measured one by 4 percentage points in the median, but by 19 to 28 in copper, TiN and AuAl₂, and in an earlier test by 38 in VN."}, "notes": ["The spectrum is that of independent particles, without local fields or spin–orbit coupling. The free electrons' damping isn't calculated, but taken as 0.1 eV. The transitions between bands are smeared by 0.1 eV, and their lifetimes, which would smooth peaks and dips, are left out.", "A reflectance is a flat surface's at normal incidence, and the colour is that of its mirror reflection in daylight. They and ε are means over polarisations. The film is free-standing and has that mean ε, and the sunlight is AM1.5G. The sphere is far smaller than the wavelength, and a value for a range is a mean over photon energy. The dip is the lowest clear local minimum from 390 to 750 nm, and its place is only rough.", "The lowest plasmon is taken as the first energy at which ε₁ rises through zero with an ε₂ under 2, or under 5 if that zero is sharp. The strongest peak of energy loss can lie far higher. Over 8 eV ε₁ often grazes zero, so the plasmon can be many eV wide, and another zero could have counted. Its energy hasn't been tested against measurement."], "values": {"unscreened_plasma_energy_of_free_electrons_eV": 2.75, "least_unscreened_plasma_energy_over_polarisations_eV": 2.62, "polarisation_of_plasmon_and_onset": "none, as they are those of the mean ε", "lowest_plasmon_eV": 16.04, "interband_onset_eV": null, "reflectance_percent": {"450 nm": 48, "550 nm": 47, "633 nm": 49, "650 nm": 49}, "permittivity_at_633_nm": {"ε1": 2.8, "ε2": 17}, "dip_in_reflectance": {"wavelength_nm": 580, "reflectance_percent": 44}, "interband_ε2": {"0.5 eV": 50, "0.75 eV": 40, "1 eV": 37, "1.25 eV": 23, "1.5 eV": 18, "2 eV": 16, "3 eV": 16, "5 eV": 11}, "colour_CIELAB": {"L*": 74, "a*": 0, "b*": -1, "C*": 1}, "sunlight_absorbed_by_an_opaque_piece_percent": 48, "daylight_through_a_10_nm_film_percent": 27, "width_of_hyperbolic_range_eV": 0.0, "absorption_of_a_small_sphere_in_water_um2_per_um3": {"400 to 700 nm": 14, "700 to 1350 nm": 6.0}, "mean_interband_ε2_from_800_to_2500_nm": 33}, "structure": {"cell": {"a": 4.09, "c": 14.216}, "sites": [["Ti", "4c", 0, 0.5, 0], ["Ti", "4e", 0, 0, 0.1481], ["Sn", "4e", 0, 0, 0.349], ["N", "2a", 0, 0, 0]], "relaxed_in": "r²SCAN", "starting_structure": "a calculated one from the Alexandria database"}, "ground_state": {"method": "r²SCAN", "program": "dft", "energy_above_hull_meV_per_atom": 58, "magnetic_order": "none"}, "notes_on_the_results": {"notes": ["The free electrons' plasma energy is 2.75 eV (2.8 across c and 2.6 along c). The mean ε₁ first rises through zero at 0.40 eV, but with an ε₂ of 59 that is too damped to count as a plasmon. The lowest zero that is sharp, or has little loss, is the plasmon at 16.04 eV.", "Up to 8 eV, the mean ε₂ of the transitions between bands has a local peak of 13 at 5.4 eV. It is already over 1 at 0.3 eV, the lowest energy that is looked at, so no onset is given. A clear window, in which it stays under 1 just above the plasmon, is looked for only where the plasmon lies under 5 eV.", "The absorption of a small sphere of it in water has no strong, clear peak between 0.5 and 5 eV, but rises to 39 μm² per μm³ by 5 eV. The sphere's plasmon needs ε₁ near −3.5 and a small ε₂.", "From 4.90 eV to 5.50 eV, ε₁ is negative for one polarisation and positive for another, and that is the widest of several such stretches. But to count as hyperbolic it has to be larger in size than ε₂ in both, and no such range is 0.05 eV wide. Within that stretch it comes nearest at 5.16 eV, where ε is −2.4 + 9.7i across c and 6.7 + 14i along c."]}, "run_times": {"this_property": ["r²SCAN single point with independent-particle optics (7 atoms, 512 k-points, 98 bands, k·p interpolation between the k-points): 48 s on 4 vCPUs (AMD EPYC)."]}}